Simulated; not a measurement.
{"formula": "SrO2", "space_group": "C2/c", "property": "point defect", "of": {"defect": "F on O's site"}, "method": {"name": "r²SCAN supercell at one k-point, searched from several starting structures in PBEsol, corrected for its size, and set against HSE06's band edges", "program": "VASP 6.6.1, with our DFT code for the band edges and the permittivity, and pydefect 0.10.1 for the correction"}, "notes": ["Charges from +1 to −1 were calculated, in a supercell of 54 atoms whose images lie 9.8 Å apart. There, at one mean-value k-point, away from Γ, VASP relaxed ten defect structures with PBEsol, and then, with r²SCAN, the best at each charge that the defect held. A relaxation stops, often at its first step in the second functional, once it is predicted to gain under 4 meV more in the first or 8 meV in the second, and that gain is counted. One that runs out of steps may have up to 50 meV left. The size correction (after Kumagai and Oba) uses a static permittivity of 8.0 to 10.1 by axis.", "The remaining notes are on the crystal's structure and ground state.", "The gap in r²SCAN is typically 20 to 30% too narrow, by our tests."], "caution": "Some of these results are doubtful; see the notes after them.", "values": {"host_band_gap_eV": 5.18, "stable_charges": [1, 0, -1], "transition_levels": [{"charges": "+1/0", "above_valence_band_eV": 1.08, "below_conduction_band_eV": 4.09}, {"charges": "0/-1", "above_valence_band_eV": 1.73, "below_conduction_band_eV": 3.45}], "formation_energy_with_fermi_level_at_valence_band_top_eV": {"+1": 0.24, "0": 1.32, "-1": 3.05}, "formation_energy_with_fermi_level_in_mid_gap_eV": 0.46, "growth_for_these_energies": {"chemical_potentials_from_elements_at_0_K_eV": {"F": -3.56, "O": -0.34}, "in_equilibrium_with": ["solid SrO from the Materials Project", "solid SrF₂ from the Materials Project"]}, "unpaired_electrons": {"+1": 0, "0": 1, "-1": 0}, "capture_of_a_carrier": {"charge_before": 0, "captures": "electron", "zero_phonon_line_eV": 3.45, "relaxation_energy_eV": 1.45, "mean_phonon_energy_meV": 34, "huang_rhys_factor": 42.6, "classical_barrier_to_nonradiative_capture_eV": 0.69, "emission_peak_if_radiative_eV": 2.0, "emission_width_at_300_K_eV": 0.69}}, "structure": {"cell": {"a": 7.45, "b": 3.738, "c": 7.242, "beta": 119.56}, "sites": [["Sr", "4e", 0, 0.1773, 0.25], ["O", "8f", 0.171, 0.3242, 0.0245]], "relaxed_in": "r²SCAN", "starting_structure": "a calculated one from the Open Quantum Materials Database"}, "ground_state": {"method": "r²SCAN", "program": "our DFT code", "energy_above_hull_meV_per_atom": 0, "magnetic_order": "none"}, "notes_on_the_results": {"notes": ["Aligned by the mean electrostatic potential, HSE06's valence-band top lies 0.87 eV below r²SCAN's, and its conduction-band bottom 0.72 eV above r²SCAN's, whose gap is 3.59 eV with the supercell's settings. Unless it is said below, a deep level stays put while those edges move, so its depth changes by that edge's shift.", "At a charge of +1, it has 4 Sr at 2.52 to 2.62 Å and 2 O at 2.84 to 2.92 Å, where O had 2 O at 1.49 to 2.73 Å and 4 Sr at 2.54 to 2.58 Å, and one O atom has moved 1.5 Å away from the defect's site. At a charge of 0, with one unpaired electron and 70% of the atoms' spin on one O, it has 2 O at 2.34 to 2.52 Å and 4 Sr at 2.43 to 2.61 Å, where O had 1 O at 1.49 Å and 4 Sr at 2.54 to 2.58 Å, and lies 0.3 Å off the site. At a charge of −1, it has 4 Sr at 2.33 to 2.61 Å and 3 O at 2.36 to 2.68 Å, where O had 1 O at 1.49 Å and 2 Sr at 2.57 Å, and lies 1.3 Å off the site.", "By these energies the crystal can't form from O₂ at 1000 K and 1 bar (−1.10 eV for O), so the growth that needs the least of that gas is taken, whether or not it is the best.", "At a charge of 0 the defect can capture an electron from the conduction-band bottom, which frees 3.45 eV. The atoms then move, by 6.8 amu^½ Å in mass-weighted distance, and give 1.45 eV to phonons, so the emission peaks at 2.00 eV. Of that relaxation, 0.41 eV is the correction for the cell's size, mostly for the ions' polarisation beyond it. The motion and its forces are only those within the cell. By the forces that set off that motion, the phonons' mean energy is 34 meV, and so the Huang–Rhys factor is 43. That makes the band 0.52 eV wide at half its height in the cold, and 0.69 eV at 300 K. The two states' parabolas cross 0.69 eV up, which is the classical barrier to capture without light. Any error in HSE06's gap passes into these energies. Stiff modes rule the phonons' mean energy, so the Huang–Rhys factor is a lower bound. The electron is taken from its band's edge, though by this method it first traps itself in this crystal, by 2.27 eV, which would lower the zero-phonon line by as much. In our tests in GaN, this method's emission peaks were 0.15 to 0.9 eV too low.", "With the Fermi level less than 2.12 eV below the conduction-band bottom its energy is below zero, so it would form until it had pushed the Fermi level back.", "By this method, the last hole at a charge of +1 is bound hardly more deeply, if at all, than one that traps itself in the perfect crystal, which gains 1.18 eV with its self-interaction avoided. So it may belong or pass to the host, and that charge may not be stable. Only the nearest neighbours are listed, so longer bonds may be left out. HSE06 often makes so wide a gap too narrow, by a few tenths of an eV or, in the widest, by over 2 eV, so levels may lie further from one edge or both than is given, and one just inside the true gap may be missed. The edges' error also passes into the formation energies of charged states, and of those with a shallow or localised carrier."], "on_the_method": {"known_error": "Twenty donors' levels were 0.15 eV from measured ones on average, but the seven deeper than 0.1 eV were 0.4 off and the worst 1.4; formation energies were 0.5 eV off for Schottky and Frenkel pairs, nearly all in halides, and a like calculation of neutral oxygen vacancies was 0.8 eV off."}}, "run_times": {"this_property": ["Our DFT code, r²SCAN single point (6 atoms, 108 k-points): 5 s on 4 vCPUs (AMD EPYC).", "Our DFT code, HSE06 single point with band energies (6 atoms, 60 k-points, bands at 3 k-points): 16 s on 16 vCPUs (AMD EPYC).", "Our DFT code, r²SCAN single point with band energies (6 atoms, 240 k-points, bands at 4 k-points): 7 s on 4 vCPUs (AMD EPYC).", "Our DFT code, r²SCAN DFPT Γ-point phonons, permittivity and Born charges with their ground state (6 atoms, 108 k-points, further k-points of its own for the field's response): 12 s on 16 vCPUs (AMD EPYC).", "pydefect, finite-size charge corrections, 11 runs: 2 to 3 s each on 4 vCPUs (AMD EPYC), summing to 28 s.", "Its runs, timed or not, include those on the perfect crystal, and any on an element, but not those behind its hull of competing phases."]}}